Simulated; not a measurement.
{"material": "Ti on InAlAs₂(001)", "family": "semiconductors under one contact", "design": {"semiconductor": "InAlAs2", "face": "(001)", "contact": "Ti"}, "name": "Ti on InAlAs₂(001)", "semiconductor": "InAlAs2", "semiconductor_face": "(001)", "contact": "Ti", "contact_structure": "hcp", "contact_space_group": "P6_3/mmc", "spin": "none, so any magnetic order is left out", "terminating_element": null, "segregated_element": null, "method": "Periodic cells of alternating semiconductor and contact, each with two interfaces and its own orientation of the contact, which takes the strain. The learned potential PET-MAD chose each cell's endings and arrangement. Our DFT code then relaxed all but the semiconductor's middle in r²SCAN (PAW, 480 eV). A barrier joins r²SCAN's Fermi level to the bulk's HSE06 band edges through the electrostatic potential in that middle, with spin–orbit coupling in the valence edge. It and the interface energy are means of the cell's two interfaces. The interface energy is against the bulk semiconductor and the strained contact, whose strain energy is the learned potential's, at the chemical potentials given, which are in the middle of any range that is left free, and against the pure element for any added atoms. That with no reservoir has each cell at the potentials that favour it least, of those that the two crystals allow with the difference between the two mixed elements held as given. A relaxation has settled once its forces are under 0.12 eV/Å and the next step promises under 0.03 eV, or once they are under 0.35 eV/Å and two steps have gained under 0.03 eV.", "check_against_measurements": {"summary": "The calculated electron barriers were compared with 84 published values, for cleanly laid metals and a few silicides on 16 semiconductors, and their difference between two semiconductors under one contact was 0.42 eV off (root mean square), or 0.38 eV without two partly finished cases. Diamond, SiC, GaN and ZnO were then set aside, as their barriers had been 0.6 to 1.2 eV off in separate checks of changing the contact, and on the other eleven it was 0.30 eV off, against 0.58 eV for predicting none, with barriers that were 0.16 eV too low on average, and nearly 0.4 eV on ZnS, ZnTe and CdTe. The difference between two contacts on one III–V crystal was worse than predicting none, and so was that between two nitrides or other such compounds on Si or Ge. On Ge, counting a later comparison, six of the seven contacts that were calculated under 0.35 eV measure 0.49 to 0.60. The ordered alloys, InAs, GaSb, AlSb, AlP, BP, BAs, BeTe, CdSe, the polar faces of CdS, compound contacts on any of these but Si and Ge, hole barriers, interface energies and the effect of changing the face are unchecked.", "properties": {"electron barrier": {"bar": "missed, with an error in a change of 0.42 eV, against a bar of 0.40 and 1.50 for predicting no change, once two partly finished cases are counted", "least_change_taken_as_resolved": "0.45 eV"}}, "failed": {"a barrier's change between two contacts on one III–V crystal": "an error in a change of 0.22 eV, against a bar of 0.40 and 0.17 for predicting no change", "a barrier's change between two nitrides or other such compounds on Si or Ge": "an error in a change of 0.36 eV, against a bar of 0.40 and 0.26 for predicting no change"}}, "notes": ["arsenic's chemical potential is against its layers as r²SCAN relaxed them, which lie much further apart than in grey arsenic", "every interface is clean and at 0 K; the search lets the outer 3 to 4 Å of each crystal mix, which for a reactive metal can take up most or all of the contact, as that may be only 11 Å thick", "the search is short and can miss the lowest arrangement, and the barriers have no image lowering or band bending", "the k-mesh is shifted to leave out the zone's centre, so states at a band's very edge aren't sampled; a negative barrier means that the Fermi level lies in the band, and its size is rough", "VASP supplied the band edges' small steps from the k-mesh to the true extrema, and the spin–orbit shift", "the two mixed elements' chemical potentials differ as the energies of formation of InAs and AlAs do, or as nearly as the contact allows", "InAlAs₂ is an ordered crystal, which stands for the alloy with equal parts"], "caution": "Some of these results are doubtful; see the notes after them.", "electron_barrier_eV": 0.58, "hole_barrier_eV": 0.78, "hse06_band_gap_eV": 1.36, "interface_energy_J_per_m2": null, "interface_energy_with_no_reservoir_J_per_m2": null, "values_are": "means over the cells", "cells_without_a_result": 0, "barrier_standard_error_eV": 0.1, "barrier_standard_error_is": "from the difference between a cell's two interfaces", "chemical_potentials_against_the_elements_eV": {"In": -0.37, "Al": -0.85, "As": -0.37, "Ti": 0.0}, "cells": [{"contact_face": "(10-10)", "contact_strains_percent": [0.1, -5.0], "area_angstrom2": 51.8, "formula": "Al12As27In12Ti45", "electron_barrier_eV": 0.46, "hole_barrier_eV": 0.9, "interface_energy_J_per_m2": null, "rough_electron_barriers_at_the_semiconductors_upper_and_lower_faces_from_the_field_in_its_middle_eV": [0.71, 0.21], "depth_of_the_deepest_atom_whose_bonding_differs_from_the_bulks_angstrom": 4.6, "k_mesh": [6, 4, 1], "largest_force_eV_per_angstrom": 0.052, "relaxation_settled": true, "thickest_mixed_layer_angstrom": 4.4, "contact_atoms": 45, "contact_atoms_over_3.6_angstrom_from_the_semiconductors": 19, "structure_from_the_learned_potential": {"lattice_angstrom": [[4.156, 4.156, 0.0], [-8.311, 4.156, 0.0], [-3.647, -1.153, 37.996]], "species": ["Ti", "Ti", "Ti", "Ti", "As", "Ti", "Ti", "Ti", "As", "Ti", "In", "Ti", "Ti", "As", "Ti", "In", "Ti", "Ti", "In", "As", "As", "As", "Al", "Al", "Al", "As", "As", "As", "In", "In", "In", "As", "As", "As", "Al", "Al", "Al", "As", "As", "As", "In", "In", "In", "As", "As", "As", "Al", "Al", "Al", "As", "As", "As", "In", "In", "In", "As", "Al", "As", "As", "Al", "Ti", "Al", "Ti", "As", "Ti", "Ti", "As", "As", "Ti", "Ti", "Ti", "Ti", "Ti", "Ti", "Ti", "Ti", "Ti", "Ti", "Ti", "Ti", "Ti", "Ti", "Ti", "Ti", "Ti", "Ti", "Ti", "Ti", "Ti", "Ti", "Ti", "Ti", "Ti", "Ti", "Ti", "Ti"], "cartesian_positions_angstrom": [[-5.956, 6.328, -15.155], [-8.057, 4.226, -14.856], [-0.597, 5.183, -14.98], [-2.646, 2.87, -14.52], [-0.052, 2.582, -14.058], [-3.889, 5.479, -13.689], [-5.739, 3.219, -13.43], [1.792, 4.345, -13.363], [-4.025, 7.81, -12.301], [-6.565, 5.749, -12.385], [-1.583, 4.667, -12.277], [-3.551, 2.317, -11.754], [-0.904, 1.986, -11.631], [-4.597, 4.528, -11.43], [-2.193, 6.99, -10.557], [1.023, 3.915, -10.579], [3.733, 4.054, -9.856], [-2.68, 4.015, -9.691], [-6.325, 5.589, -9.362], [-0.199, 6.276, -8.923], [-0.832, 2.364, -8.979], [-3.758, 6.194, -8.53], [-4.146, 4.071, -7.209], [0.03, 0.044, -7.21], [-0.005, 4.217, -7.43], [-6.212, 4.168, -5.882], [2.039, 4.151, -5.967], [-2.032, 4.15, -5.924], [-2.078, 6.233, -4.298], [-6.233, 6.233, -4.298], [-2.078, 2.078, -4.298], [-4.156, 2.078, -2.695], [-4.156, 6.233, -2.695], [0.0, 2.078, -2.695], [-4.156, 4.156, -1.348], [0.0, 0.0, -1.348], [0.0, 4.156, -1.348], [-6.233, 4.156, 0.0], [2.078, 4.156, 0.0], [-2.078, 4.156, 0.0], [-2.078, 6.233, 1.603], [-6.233, 6.233, 1.603], [-2.078, 2.078, 1.603], [-4.156, 2.078, 3.206], [-4.156, 6.233, 3.206], [0.0, 2.078, 3.206], [-4.156, 4.156, 4.554], [0.0, 0.0, 4.554], [0.0, 4.156, 4.554], [-6.22, 4.177, 5.821], [2.048, 4.21, 5.959], [-2.07, 4.06, 5.953], [-2.071, 6.251, 7.356], [1.842, 2.045, 7.468], [-2.025, 2.074, 7.745], [-4.19, 6.447, 8.848], [0.026, 1.601, 9.541], [-4.657, 2.381, 9.529], [1.357, 3.693, 9.906], [-3.625, 4.572, 10.271], [-2.501, 1.822, 10.772], [-1.058, 4.445, 10.957], [-4.565, 7.596, 11.092], [-6.394, 4.951, 11.378], [-5.034, 3.078, 12.149], [0.505, 2.696, 12.184], [-2.932, 5.69, 12.791], [2.411, 4.608, 12.969], [-2.164, 3.142, 13.392], [-0.092, 5.224, 13.566], [-5.375, 6.202, 13.539], [-7.406, 4.145, 13.636], [-4.294, 4.07, 14.965], [0.922, 3.127, 15.1], [-2.19, 6.258, 15.241], [-1.127, 1.114, 15.348], [-4.765, 6.781, 16.282], [0.425, 5.771, 16.269], [-6.766, 4.742, 16.208], [-1.631, 3.713, 16.184], [2.017, 4.213, 17.85], [-5.208, 3.238, 17.784], [0.015, 2.177, 17.785], [-3.202, 5.232, 17.771], [-3.619, 7.82, 18.886], [-2.597, 2.668, 18.814], [-5.747, 5.834, 18.99], [-0.642, 4.779, 18.916], [-1.019, 1.073, 20.317], [-4.18, 4.252, 20.327], [1.016, 3.194, 20.438], [-2.147, 6.343, 20.625], [-6.768, 4.801, 21.706], [-1.659, 3.681, 21.581], [-4.654, 6.786, 21.875], [0.44, 5.787, 21.379]]}, "structure_relaxed_in_r2scan": {"lattice_angstrom": [[4.156, 4.156, 0.0], [-8.311, 4.156, 0.0], [-3.829, -1.231, 37.906]], "species": ["Ti", "Ti", "Ti", "Ti", "As", "Ti", "Ti", "Ti", "As", "Ti", "In", "Ti", "Ti", "As", "Ti", "In", "Ti", "Ti", "In", "As", "As", "As", "Al", "Al", "Al", "As", "As", "As", "In", "In", "In", "As", "As", "As", "Al", "Al", "Al", "As", "As", "As", "In", "In", "In", "As", "As", "As", "Al", "Al", "Al", "As", "As", "As", "In", "In", "In", "As", "Al", "As", "As", "Al", "Ti", "Al", "Ti", "As", "Ti", "Ti", "As", "As", "Ti", "Ti", "Ti", "Ti", "Ti", "Ti", "Ti", "Ti", "Ti", "Ti", "Ti", "Ti", "Ti", "Ti", "Ti", "Ti", "Ti", "Ti", "Ti", "Ti", "Ti", "Ti", "Ti", "Ti", "Ti", "Ti", "Ti", "Ti"], "cartesian_positions_angstrom": [[-5.866, 6.426, -15.007], [-7.97, 4.289, -14.85], [-0.494, 5.186, -14.904], [-2.54, 2.856, -14.502], [0.009, 2.595, -14.003], [-3.782, 5.431, -13.625], [-5.716, 3.225, -13.431], [1.811, 4.38, -13.295], [-4.043, 7.805, -12.336], [-6.536, 5.765, -12.308], [-1.498, 4.68, -12.223], [-3.482, 2.365, -11.755], [-0.859, 2.028, -11.584], [-4.585, 4.523, -11.372], [-2.25, 6.944, -10.575], [1.027, 3.964, -10.508], [3.709, 3.97, -9.878], [-2.629, 4.037, -9.643], [-6.382, 5.572, -9.317], [-0.221, 6.26, -8.943], [-0.926, 2.259, -8.937], [-3.79, 6.184, -8.484], [-4.185, 4.081, -7.191], [0.021, 0.039, -7.215], [-0.006, 4.175, -7.471], [-6.237, 4.163, -5.869], [2.03, 4.147, -5.959], [-2.031, 4.152, -5.938], [-2.078, 6.233, -4.298], [-6.233, 6.233, -4.298], [-2.078, 2.078, -4.298], [-4.156, 2.078, -2.695], [-4.156, 6.233, -2.695], [0.0, 2.078, -2.695], [-4.156, 4.156, -1.348], [0.0, 0.0, -1.348], [0.0, 4.156, -1.348], [-6.233, 4.156, 0.0], [2.078, 4.156, 0.0], [-2.078, 4.156, 0.0], [-2.078, 6.233, 1.603], [-6.233, 6.233, 1.603], [-2.078, 2.078, 1.603], [-4.156, 2.078, 3.206], [-4.156, 6.233, 3.206], [0.0, 2.078, 3.206], [-4.156, 4.156, 4.554], [0.0, 0.0, 4.554], [0.0, 4.156, 4.554], [-6.218, 4.17, 5.802], [2.047, 4.204, 5.953], [-2.067, 4.063, 5.947], [-2.08, 6.262, 7.358], [1.85, 2.026, 7.464], [-1.997, 2.073, 7.771], [-4.193, 6.43, 8.854], [0.102, 1.549, 9.544], [-4.714, 2.441, 9.56], [1.362, 3.74, 9.894], [-3.486, 4.525, 10.198], [-2.444, 1.859, 10.793], [-0.964, 4.532, 10.946], [-4.579, 7.563, 11.131], [-6.365, 5.014, 11.398], [-4.989, 3.137, 12.158], [0.488, 2.73, 12.221], [-2.946, 5.753, 12.791], [2.431, 4.664, 12.954], [-2.166, 3.195, 13.374], [-0.067, 5.302, 13.578], [-5.384, 6.276, 13.602], [-7.413, 4.22, 13.66], [-4.249, 4.075, 14.976], [0.85, 3.15, 15.049], [-2.205, 6.303, 15.268], [-1.135, 1.127, 15.352], [-4.775, 6.834, 16.272], [0.42, 5.774, 16.24], [-6.733, 4.798, 16.2], [-1.635, 3.748, 16.183], [1.959, 4.224, 17.896], [-5.238, 3.242, 17.846], [-0.024, 2.194, 17.854], [-3.227, 5.247, 17.831], [-3.676, 7.846, 18.781], [-2.625, 2.684, 18.764], [-5.78, 5.837, 18.909], [-0.682, 4.826, 18.835], [-1.008, 1.059, 20.366], [-4.195, 4.255, 20.365], [0.981, 3.212, 20.42], [-2.19, 6.397, 20.597], [-6.766, 4.821, 21.728], [-1.672, 3.684, 21.501], [-4.722, 6.789, 21.848], [0.398, 5.798, 21.315]]}}, {"contact_face": "(0001)", "contact_strains_percent": [3.9, -4.5], "area_angstrom2": 103.6, "formula": "Al24As57In24Ti78", "electron_barrier_eV": 0.49, "hole_barrier_eV": 0.87, "interface_energy_J_per_m2": null, "rough_electron_barriers_at_the_semiconductors_upper_and_lower_faces_from_the_field_in_its_middle_eV": [0.3, 0.69], "k_mesh": [4, 2, 1], "largest_force_eV_per_angstrom": 0.114, "relaxation_settled": true, "thickest_mixed_layer_angstrom": 2.7, "contact_atoms": 78, "contact_atoms_over_3.6_angstrom_from_the_semiconductors": 32, "structure_from_the_learned_potential": {"lattice_angstrom": [[4.156, 4.156, 0.0], [-12.467, 12.467, 0.0], [3.418, -5.225, 37.649]], "species": ["Ti", "Ti", "Ti", "Ti", "Ti", "Ti", "Ti", "Ti", "Ti", "Ti", "Ti", "Ti", "Ti", "Ti", "As", "As", "Ti", "As", "As", "As", "Ti", "Ti", "Ti", "Ti", "Ti", "Ti", "Ti", "Ti", "As", "Ti", "As", "Ti", "In", "In", "In", "In", "In", "In", "As", "As", "As", "As", "As", "As", "Al", "Al", "Al", "Al", "Al", "Al", "As", "As", "As", "As", "As", "As", "In", "In", "In", "In", "In", "In", "As", "As", "As", "As", "As", "As", "Al", "Al", "Al", "Al", "Al", "Al", "As", "As", "As", "As", "As", "As", "In", "In", "In", "In", "In", "In", "As", "As", "As", "As", "As", "As", "Al", "Al", "Al", "Al", "Al", "Al", "As", "As", "As", "As", "As", "As", "In", "In", "In", "In", "In", "In", "As", "As", "As", "As", "As", "As", "Al", "Al", "Al", "Al", "Al", "As", "Al", "Ti", "Ti", "As", "As", "Ti", "Ti", "Ti", "Ti", "Ti", "Ti", "As", "Ti", "Ti", "Ti", "As", "As", "As", "As", "Ti", "Ti", "Ti", "Ti", "Ti", "Ti", "Ti", "Ti", "Ti", "Ti", "Ti", "Ti", "Ti", "Ti", "Ti", "Ti", "Ti", "Ti", "Ti", "Ti", "Ti", "Ti", "Ti", "Ti", "Ti", "Ti", "Ti", "Ti", "Ti", "Ti", "Ti", "Ti", "Ti", "Ti", "Ti", "Ti", "Ti", "Ti", "Ti", "Ti", "Ti", "Ti"], "cartesian_positions_angstrom": [[-1.328, 8.897, -15.428], [-2.62, 4.078, -15.413], [-3.33, 6.859, -15.477], [0.018, 3.182, -15.309], [-9.153, 11.923, -15.155], [-7.164, 13.641, -15.158], [-3.973, 9.535, -15.282], [-11.902, 12.821, -15.12], [-6.258, 7.644, -15.176], [2.118, 5.347, -15.122], [-6.459, 10.794, -14.971], [-9.647, 14.832, -14.938], [-8.726, 9.045, -14.923], [-0.549, 6.092, -14.965], [-4.06, 11.235, -13.376], [-4.466, 7.814, -13.299], [-10.915, 11.1, -13.102], [0.026, 8.178, -13.227], [0.499, 4.578, -13.113], [-8.314, 10.782, -12.95], [-1.745, 3.228, -12.947], [0.911, 1.986, -12.874], [-2.457, 6.251, -12.935], [-1.841, 9.889, -12.869], [-8.902, 13.396, -12.615], [3.085, 4.072, -12.622], [-6.213, 12.396, -12.598], [-6.609, 8.893, -12.557], [-11.123, 12.628, -11.188], [-4.234, 9.778, -11.304], [-2.372, 8.221, -10.87], [0.03, 8.208, -10.566], [-1.69, 1.894, -10.395], [-1.651, 5.412, -10.348], [-6.497, 14.13, -10.26], [2.184, 2.716, -10.137], [-6.024, 7.209, -10.238], [-6.534, 10.839, -10.138], [-4.024, 6.088, -8.77], [0.236, 6.241, -8.717], [-4.107, 10.422, -8.724], [-8.542, 10.406, -8.586], [0.116, 2.171, -8.514], [-8.349, 14.542, -8.466], [-4.164, 12.467, -7.285], [-8.39, 12.457, -7.19], [-0.038, 8.308, -7.261], [-4.101, 8.284, -7.375], [0.058, 0.05, -7.229], [0.026, 4.194, -7.199], [-6.242, 12.448, -5.917], [-10.408, 12.467, -5.833], [-2.095, 8.29, -5.927], [-6.19, 8.294, -5.977], [2.111, 4.184, -5.895], [-2.1, 4.18, -5.927], [-6.233, 10.389, -4.298], [-6.233, 14.545, -4.298], [-2.078, 6.233, -4.298], [-6.233, 6.233, -4.298], [2.078, 2.078, -4.298], [2.078, 6.233, -4.298], [-4.156, 10.389, -2.695], [-8.311, 10.389, -2.695], [0.0, 6.233, -2.695], [-4.156, 6.233, -2.695], [-8.311, 14.545, -2.695], [0.0, 2.078, -2.695], [-4.156, 12.467, -1.348], [-8.311, 12.467, -1.348], [0.0, 8.311, -1.348], [-4.156, 8.311, -1.348], [0.0, 0.0, -1.348], [0.0, 4.156, -1.348], [-6.233, 12.467, 0.0], [-10.389, 12.467, 0.0], [-2.078, 8.311, 0.0], [-6.233, 8.311, 0.0], [2.078, 4.156, 0.0], [-2.078, 4.156, 0.0], [-6.233, 10.389, 1.603], [-6.233, 14.545, 1.603], [-2.078, 6.233, 1.603], [-6.233, 6.233, 1.603], [2.078, 2.078, 1.603], [2.078, 6.233, 1.603], [-4.156, 10.389, 3.206], [-8.311, 10.389, 3.206], [0.0, 6.233, 3.206], [-4.156, 6.233, 3.206], [-8.311, 14.545, 3.206], [0.0, 2.078, 3.206], [-4.156, 12.467, 4.554], [-8.311, 12.467, 4.554], [0.0, 8.311, 4.554], [-4.156, 8.311, 4.554], [0.0, 0.0, 4.554], [0.0, 4.156, 4.554], [-6.255, 12.452, 5.926], [-10.381, 12.461, 5.938], [-2.059, 8.366, 5.849], [-6.237, 8.342, 5.951], [2.092, 4.155, 5.954], [-2.096, 4.043, 5.888], [-2.141, 6.217, 7.27], [-2.117, 10.385, 7.51], [-6.307, 14.519, 7.523], [-6.181, 10.426, 7.595], [-10.404, 14.531, 7.552], [-1.98, 2.046, 7.622], [-0.177, 6.126, 8.966], [-4.06, 6.474, 9.072], [-4.085, 10.35, 9.204], [-8.406, 10.364, 9.202], [0.1, 2.074, 9.278], [-8.311, 14.678, 9.322], [-0.132, 8.365, 9.946], [-7.857, 8.253, 10.65], [0.262, 4.226, 10.587], [-8.618, 12.518, 10.583], [-4.586, 8.401, 10.777], [-6.158, 11.773, 11.074], [0.082, 0.119, 10.923], [-6.213, 14.359, 11.05], [-2.248, 6.22, 11.208], [-2.282, 3.617, 11.141], [-1.969, 8.856, 11.418], [-6.35, 9.56, 12.801], [1.433, 5.832, 12.67], [1.997, 3.306, 12.85], [-10.139, 12.664, 12.88], [-5.661, 6.694, 13.062], [-0.098, 8.014, 13.088], [-8.021, 14.84, 13.103], [-0.876, 4.248, 13.128], [-7.206, 12.397, 13.201], [-3.508, 8.569, 13.374], [-8.888, 10.355, 13.242], [-0.041, 1.674, 13.21], [-4.145, 11.087, 13.48], [-2.818, 5.998, 13.704], [-8.023, 8.901, 15.249], [-0.364, 6.055, 15.279], [-4.831, 5.346, 15.433], [-6.57, 14.053, 15.316], [0.44, 3.257, 15.38], [2.376, 5.343, 15.223], [-11.614, 12.642, 15.203], [-9.413, 14.55, 15.307], [-8.69, 11.866, 15.452], [-5.351, 8.19, 15.573], [-2.447, 4.002, 15.438], [-5.929, 11.001, 15.428], [-3.188, 10.194, 15.744], [-2.705, 7.436, 15.874], [-8.274, 13.522, 17.703], [-10.413, 11.461, 17.608], [3.368, 3.893, 17.547], [0.778, 4.954, 17.618], [1.411, 1.757, 17.562], [-1.3, 2.705, 17.628], [0.011, 7.722, 17.729], [-2.408, 8.841, 18.133], [-1.914, 5.589, 17.787], [-4.512, 6.643, 17.898], [-7.098, 7.695, 17.828], [-5.604, 12.618, 17.648], [-4.997, 9.729, 17.897], [-7.72, 10.512, 17.713], [-9.383, 14.826, 20.077], [-11.481, 12.746, 19.861], [2.455, 5.387, 20.019], [-0.267, 6.146, 20.123], [0.43, 3.289, 19.88], [-2.32, 4.06, 20.179], [-4.856, 5.089, 20.308], [-3.365, 10.203, 20.338], [-2.812, 7.055, 20.239], [-5.451, 8.154, 20.168], [-8.152, 8.917, 20.062], [-6.582, 13.99, 20.002], [-6.101, 11.083, 20.184], [-8.758, 12.052, 20.197]]}, "structure_relaxed_in_r2scan": {"lattice_angstrom": [[4.156, 4.156, 0.0], [-12.467, 12.467, 0.0], [3.429, -5.178, 37.578]], "species": ["Ti", "Ti", "Ti", "Ti", "Ti", "Ti", "Ti", "Ti", "Ti", "Ti", "Ti", "Ti", "Ti", "Ti", "As", "As", "Ti", "As", "As", "As", "Ti", "Ti", "Ti", "Ti", "Ti", "Ti", "Ti", "Ti", "As", "Ti", "As", "Ti", "In", "In", "In", "In", "In", "In", "As", "As", "As", "As", "As", "As", "Al", "Al", "Al", "Al", "Al", "Al", "As", "As", "As", "As", "As", "As", "In", "In", "In", "In", "In", "In", "As", "As", "As", "As", "As", "As", "Al", "Al", "Al", "Al", "Al", "Al", "As", "As", "As", "As", "As", "As", "In", "In", "In", "In", "In", "In", "As", "As", "As", "As", "As", "As", "Al", "Al", "Al", "Al", "Al", "Al", "As", "As", "As", "As", "As", "As", "In", "In", "In", "In", "In", "In", "As", "As", "As", "As", "As", "As", "Al", "Al", "Al", "Al", "Al", "As", "Al", "Ti", "Ti", "As", "As", "Ti", "Ti", "Ti", "Ti", "Ti", "Ti", "As", "Ti", "Ti", "Ti", "As", "As", "As", "As", "Ti", "Ti", "Ti", "Ti", "Ti", "Ti", "Ti", "Ti", "Ti", "Ti", "Ti", "Ti", "Ti", "Ti", "Ti", "Ti", "Ti", "Ti", "Ti", "Ti", "Ti", "Ti", "Ti", "Ti", "Ti", "Ti", "Ti", "Ti", "Ti", "Ti", "Ti", "Ti", "Ti", "Ti", "Ti", "Ti", "Ti", "Ti", "Ti", "Ti", "Ti", "Ti"], "cartesian_positions_angstrom": [[-1.567, 8.641, -15.332], [-2.684, 3.878, -15.409], [-3.666, 6.459, -15.192], [-0.054, 3.108, -15.24], [-9.122, 11.869, -15.086], [-7.144, 13.537, -15.167], [-4.113, 9.351, -15.197], [-11.873, 12.825, -15.046], [-6.312, 7.484, -15.097], [2.09, 5.262, -15.13], [-6.444, 10.746, -15.004], [-9.6, 14.848, -14.911], [-8.711, 9.007, -14.907], [-0.719, 5.939, -15.189], [-4.167, 11.163, -13.337], [-4.465, 7.776, -13.136], [-10.995, 11.017, -13.12], [-0.01, 8.266, -13.29], [0.422, 4.722, -13.104], [-8.343, 10.708, -12.893], [-1.788, 3.415, -12.812], [0.899, 2.096, -12.82], [-2.093, 6.545, -12.826], [-1.916, 9.887, -12.777], [-9.02, 13.354, -12.585], [3.032, 4.163, -12.616], [-6.313, 12.377, -12.601], [-6.704, 8.795, -12.486], [-11.236, 12.589, -11.212], [-4.294, 9.696, -11.268], [-2.392, 8.267, -10.711], [0.007, 8.062, -10.654], [-1.682, 1.869, -10.357], [-1.681, 5.342, -10.295], [-6.51, 14.072, -10.27], [2.2, 2.742, -10.176], [-6.127, 7.199, -10.121], [-6.555, 10.83, -10.116], [-4.028, 6.102, -8.767], [0.237, 6.209, -8.687], [-4.156, 10.43, -8.643], [-8.573, 10.403, -8.572], [0.148, 2.158, -8.51], [-8.365, 14.541, -8.474], [-4.179, 12.488, -7.249], [-8.405, 12.457, -7.201], [-0.035, 8.299, -7.279], [-4.09, 8.269, -7.359], [0.059, 0.042, -7.233], [0.019, 4.17, -7.194], [-6.266, 12.454, -5.898], [-10.411, 12.467, -5.821], [-2.084, 8.291, -5.918], [-6.195, 8.298, -5.958], [2.109, 4.18, -5.883], [-2.101, 4.172, -5.915], [-6.233, 10.389, -4.298], [-6.233, 14.545, -4.298], [-2.078, 6.233, -4.298], [-6.233, 6.233, -4.298], [2.078, 2.078, -4.298], [2.078, 6.233, -4.298], [-4.156, 10.389, -2.695], [-8.311, 10.389, -2.695], [0.0, 6.233, -2.695], [-4.156, 6.233, -2.695], [-8.311, 14.545, -2.695], [0.0, 2.078, -2.695], [-4.156, 12.467, -1.348], [-8.311, 12.467, -1.348], [0.0, 8.311, -1.348], [-4.156, 8.311, -1.348], [0.0, 0.0, -1.348], [0.0, 4.156, -1.348], [-6.233, 12.467, 0.0], [-10.389, 12.467, 0.0], [-2.078, 8.311, 0.0], [-6.233, 8.311, 0.0], [2.078, 4.156, 0.0], [-2.078, 4.156, 0.0], [-6.233, 10.389, 1.603], [-6.233, 14.545, 1.603], [-2.078, 6.233, 1.603], [-6.233, 6.233, 1.603], [2.078, 2.078, 1.603], [2.078, 6.233, 1.603], [-4.156, 10.389, 3.206], [-8.311, 10.389, 3.206], [0.0, 6.233, 3.206], [-4.156, 6.233, 3.206], [-8.311, 14.545, 3.206], [0.0, 2.078, 3.206], [-4.156, 12.467, 4.554], [-8.311, 12.467, 4.554], [0.0, 8.311, 4.554], [-4.156, 8.311, 4.554], [0.0, 0.0, 4.554], [0.0, 4.156, 4.554], [-6.253, 12.462, 5.915], [-10.387, 12.49, 5.928], [-2.064, 8.357, 5.84], [-6.232, 8.344, 5.93], [2.098, 4.15, 5.944], [-2.094, 4.052, 5.873], [-2.154, 6.213, 7.283], [-2.121, 10.386, 7.49], [-6.34, 14.546, 7.503], [-6.177, 10.428, 7.576], [-10.394, 14.549, 7.585], [-1.958, 2.05, 7.604], [-0.15, 6.146, 8.913], [-4.086, 6.467, 9.068], [-4.087, 10.35, 9.182], [-8.412, 10.405, 9.106], [0.097, 2.13, 9.295], [-8.294, 14.694, 9.336], [-0.174, 8.35, 9.965], [-7.872, 8.312, 10.586], [0.212, 4.319, 10.615], [-8.552, 12.532, 10.606], [-4.626, 8.39, 10.771], [-6.153, 11.756, 11.044], [0.246, 0.147, 10.913], [-6.079, 14.36, 11.063], [-2.404, 6.172, 11.268], [-2.336, 3.565, 11.163], [-2.022, 8.762, 11.422], [-6.353, 9.489, 12.744], [1.384, 5.813, 12.782], [2.006, 3.261, 12.872], [-10.085, 12.615, 12.908], [-5.684, 6.582, 13.114], [-0.138, 7.966, 13.093], [-7.978, 14.788, 13.08], [-0.917, 4.129, 13.151], [-6.795, 12.468, 13.327], [-3.627, 8.485, 13.358], [-8.781, 10.41, 13.239], [-0.075, 1.574, 13.205], [-4.211, 11.067, 13.413], [-2.822, 5.924, 13.752], [-8.1, 8.812, 15.24], [-0.35, 5.97, 15.3], [-4.82, 5.263, 15.484], [-6.515, 14.195, 15.303], [0.45, 3.191, 15.369], [2.411, 5.251, 15.273], [-11.52, 12.703, 15.206], [-9.384, 14.624, 15.347], [-8.623, 11.9, 15.436], [-5.377, 8.058, 15.577], [-2.457, 3.913, 15.457], [-5.944, 10.805, 15.449], [-3.223, 10.153, 15.679], [-2.688, 7.381, 15.894], [-8.263, 13.483, 17.683], [-10.404, 11.466, 17.627], [3.473, 3.926, 17.534], [0.758, 4.779, 17.637], [1.435, 1.778, 17.599], [-1.385, 2.629, 17.685], [-0.075, 7.581, 17.792], [-2.375, 9.048, 18.04], [-1.956, 5.449, 17.808], [-4.481, 6.691, 17.882], [-7.182, 7.686, 17.811], [-5.633, 12.607, 17.582], [-4.989, 9.652, 17.85], [-7.749, 10.433, 17.646], [-9.347, 14.813, 20.013], [-11.406, 12.784, 20.008], [2.323, 5.211, 20.083], [-0.322, 5.833, 20.094], [0.255, 3.064, 20.0], [-2.461, 3.894, 20.191], [-4.771, 5.269, 20.283], [-3.302, 10.232, 20.432], [-2.684, 7.156, 20.085], [-5.394, 8.101, 20.117], [-8.044, 9.006, 20.124], [-6.541, 13.964, 20.002], [-5.965, 11.145, 20.165], [-8.679, 11.989, 20.107]]}}, {"contact_face": "(0001)", "contact_strains_percent": [-1.9, -5.6], "area_angstrom2": 103.6, "formula": "Al24As55In24Ti81", "electron_barrier_eV": 0.74, "hole_barrier_eV": 0.62, "interface_energy_J_per_m2": null, "rough_electron_barriers_at_the_semiconductors_upper_and_lower_faces_from_the_field_in_its_middle_eV": [0.81, 0.67], "depth_of_the_deepest_atom_whose_bonding_differs_from_the_bulks_angstrom": 4.2, "k_mesh": [4, 2, 1], "largest_force_eV_per_angstrom": 0.097, "relaxation_settled": true, "thickest_mixed_layer_angstrom": 2.6, "contact_atoms": 81, "contact_atoms_over_3.6_angstrom_from_the_semiconductors": 31, "structure_from_the_learned_potential": {"lattice_angstrom": [[-8.311, 0.0, 0.0], [-4.156, -12.467, 0.0], [2.677, 3.245, 37.093]], "species": ["Ti", "Ti", "Ti", "Ti", "Ti", "Ti", "Ti", "Ti", "Ti", "Ti", "Ti", "Ti", "Ti", "Ti", "Ti", "As", "As", "As", "As", "As", "As", "Ti", "Ti", "Ti", "Ti", "Ti", "Ti", "Ti", "Ti", "Ti", "As", "In", "In", "In", "In", "In", "In", "As", "As", "As", "As", "As", "As", "Al", "Al", "Al", "Al", "Al", "Al", "As", "As", "As", "As", "As", "As", "In", "In", "In", "In", "In", "In", "As", "As", "As", "As", "As", "As", "Al", "Al", "Al", "Al", "Al", "Al", "As", "As", "As", "As", "As", "As", "In", "In", "In", "In", "In", "In", "As", "As", "As", "As", "As", "As", "Al", "Al", "Al", "Al", "Al", "Al", "As", "As", "As", "As", "As", "As", "In", "In", "In", "In", "In", "In", "As", "As", "As", "As", "Al", "Al", "Al", "Al", "As", "Ti", "As", "Ti", "Ti", "Al", "As", "Ti", "Ti", "Ti", "Ti", "Ti", "Ti", "Al", "Ti", "As", "Ti", "As", "Ti", "As", "As", "As", "Ti", "Ti", "Ti", "Ti", "Ti", "Ti", "Ti", "Ti", "Ti", "Ti", "Ti", "Ti", "Ti", "Ti", "Ti", "Ti", "Ti", "Ti", "Ti", "Ti", "Ti", "Ti", "Ti", "Ti", "Ti", "Ti", "Ti", "Ti", "Ti", "Ti", "Ti", "Ti", "Ti", "Ti", "Ti", "Ti", "Ti", "Ti", "Ti", "Ti", "Ti", "Ti", "Ti", "Ti", "Ti"], "cartesian_positions_angstrom": [[-11.058, -10.27, -15.384], [-5.63, -10.304, -15.368], [-6.869, -7.919, -15.344], [-9.744, -7.964, -15.377], [-4.307, -2.829, -15.222], [-8.352, -10.236, -15.281], [-7.051, -2.807, -15.024], [-2.884, -0.328, -15.114], [-5.563, -0.34, -15.075], [-1.526, -2.734, -14.917], [-8.38, -0.257, -14.973], [-2.814, -5.368, -15.022], [-5.488, -5.385, -15.041], [-8.31, -5.482, -14.558], [-4.157, -8.017, -14.276], [-4.084, -4.081, -13.037], [-8.338, -11.648, -13.069], [-10.308, -6.868, -13.083], [-6.281, -6.844, -13.054], [-4.176, -10.502, -13.133], [-8.324, -1.982, -12.841], [-6.733, -9.517, -12.892], [-9.922, -9.522, -12.905], [-1.676, -0.029, -12.625], [-6.688, -0.03, -12.608], [-4.159, -1.603, -12.661], [-6.665, -4.053, -12.568], [-1.502, -4.132, -12.516], [-4.127, -6.193, -11.819], [-8.306, -6.514, -11.496], [-8.326, -8.905, -11.049], [-2.137, -1.836, -10.25], [-6.161, -1.828, -10.252], [-6.288, -10.964, -10.174], [-10.352, -10.961, -10.171], [-6.262, -4.938, -9.972], [-2.031, -4.964, -9.939], [-4.157, -6.22, -8.877], [-8.29, -6.226, -8.715], [-8.304, -1.973, -8.627], [-8.316, -10.552, -8.476], [-4.151, -2.056, -8.509], [-4.163, -10.371, -8.66], [-8.306, -8.372, -7.297], [-8.302, -4.096, -7.286], [-4.154, -8.312, -7.343], [-4.152, -4.184, -7.285], [-4.154, -0.063, -7.093], [0.001, 0.071, -7.241], [-10.396, -8.288, -5.952], [-2.072, -4.167, -5.925], [-6.22, -8.289, -5.948], [-6.227, -4.167, -5.921], [-10.421, -12.47, -5.857], [-6.199, -12.47, -5.858], [-10.389, -10.389, -4.298], [-2.078, -6.233, -4.298], [-6.233, -10.389, -4.298], [-6.233, -6.233, -4.298], [-6.233, -2.078, -4.298], [-2.078, -2.078, -4.298], [-8.311, -10.389, -2.695], [-8.311, -6.233, -2.695], [-4.156, -10.389, -2.695], [-4.156, -6.233, -2.695], [-4.156, -2.078, -2.695], [-8.311, -2.078, -2.695], [-8.311, -8.311, -1.348], [-8.311, -4.156, -1.348], [-4.156, -8.311, -1.348], [-4.156, -4.156, -1.348], [-4.156, 0.0, -1.348], [0.0, 0.0, -1.348], [-10.389, -8.311, 0.0], [-2.078, -4.156, 0.0], [-6.233, -8.311, 0.0], [-6.233, -4.156, 0.0], [-10.389, -12.467, 0.0], [-6.233, -12.467, 0.0], [-10.389, -10.389, 1.603], [-2.078, -6.233, 1.603], [-6.233, -10.389, 1.603], [-6.233, -6.233, 1.603], [-6.233, -2.078, 1.603], [-2.078, -2.078, 1.603], [-8.311, -10.389, 3.206], [-8.311, -6.233, 3.206], [-4.156, -10.389, 3.206], [-4.156, -6.233, 3.206], [-4.156, -2.078, 3.206], [-8.311, -2.078, 3.206], [-8.311, -8.311, 4.554], [-8.311, -4.156, 4.554], [-4.156, -8.311, 4.554], [-4.156, -4.156, 4.554], [-4.156, 0.0, 4.554], [0.0, 0.0, 4.554], [-10.373, -8.256, 5.922], [-2.038, -4.177, 5.924], [-6.259, -8.384, 5.904], [-6.297, -4.147, 5.961], [-10.348, -12.432, 5.909], [-6.252, -12.388, 5.837], [-1.691, -1.994, 7.359], [-6.379, -6.316, 7.491], [-9.91, -10.307, 7.509], [-6.662, -2.002, 7.534], [-2.044, -6.197, 7.62], [-6.692, -10.41, 7.611], [-4.105, -10.857, 8.556], [-4.237, -2.727, 8.562], [-4.265, -6.531, 9.067], [-8.323, -6.466, 9.376], [-8.195, -0.891, 9.709], [-2.644, -1.385, 10.003], [-3.835, -8.784, 10.036], [-8.929, -8.863, 9.981], [-1.502, -3.678, 10.155], [-5.781, -11.325, 10.481], [-8.404, -11.978, 10.526], [-10.722, -10.977, 10.499], [-5.577, -1.786, 10.487], [-4.138, -4.351, 10.5], [-6.399, -8.768, 10.893], [-7.53, -4.36, 10.961], [-4.608, -6.8, 11.707], [-7.946, -7.149, 12.218], [-10.494, -8.082, 12.197], [-8.001, -10.227, 12.368], [-1.348, -2.266, 12.289], [-2.012, -5.22, 12.17], [-12.065, -12.438, 12.346], [-7.091, -2.33, 12.543], [-4.788, -9.732, 12.611], [-3.905, -2.531, 12.517], [-5.306, -0.355, 12.818], [-6.1, -12.093, 13.072], [-6.284, -5.415, 12.942], [-10.611, -10.422, 13.086], [-8.323, -4.076, 14.095], [-8.78, -8.773, 14.57], [-4.375, -6.201, 14.566], [-5.474, -3.483, 14.487], [-2.718, -3.736, 14.599], [-9.913, -6.381, 14.564], [-3.207, -8.682, 14.893], [-4.186, -11.261, 14.92], [-3.752, -1.144, 14.775], [-6.948, -1.361, 15.01], [-5.972, -8.623, 14.831], [-1.178, -1.439, 14.997], [-7.075, -11.009, 15.12], [-7.213, -6.319, 15.148], [-9.715, -11.495, 15.222], [-7.206, -9.425, 17.255], [-9.954, -9.716, 17.213], [-8.423, -12.132, 17.446], [-4.515, -9.694, 17.213], [-11.29, -12.171, 17.4], [-5.479, -2.053, 17.213], [-5.689, -12.174, 17.232], [-8.337, -2.182, 17.444], [-6.916, -4.3, 16.844], [-2.792, -2.172, 17.215], [-9.59, -4.66, 16.965], [-8.712, -7.263, 17.146], [-4.275, -4.593, 16.906], [-2.933, -6.955, 17.058], [-5.544, -7.155, 17.086], [-7.1, -11.102, 19.643], [-9.907, -11.114, 19.79], [-4.269, -1.228, 19.822], [-4.316, -11.158, 19.673], [-6.975, -1.197, 19.887], [-5.705, -3.609, 19.576], [-1.502, -1.161, 19.659], [-8.554, -3.704, 19.731], [-7.145, -6.096, 19.143], [-2.883, -3.678, 19.507], [-9.885, -6.037, 19.657], [-8.58, -8.649, 19.602], [-4.386, -6.114, 19.407], [-2.99, -8.611, 19.454], [-5.774, -8.607, 19.602]]}, "structure_relaxed_in_r2scan": {"lattice_angstrom": [[-8.311, 0.0, 0.0], [-4.156, -12.467, 0.0], [2.725, 3.234, 37.076]], "species": ["Ti", "Ti", "Ti", "Ti", "Ti", "Ti", "Ti", "Ti", "Ti", "Ti", "Ti", "Ti", "Ti", "Ti", "Ti", "As", "As", "As", "As", "As", "As", "Ti", "Ti", "Ti", "Ti", "Ti", "Ti", "Ti", "Ti", "Ti", "As", "In", "In", "In", "In", "In", "In", "As", "As", "As", "As", "As", "As", "Al", "Al", "Al", "Al", "Al", "Al", "As", "As", "As", "As", "As", "As", "In", "In", "In", "In", "In", "In", "As", "As", "As", "As", "As", "As", "Al", "Al", "Al", "Al", "Al", "Al", "As", "As", "As", "As", "As", "As", "In", "In", "In", "In", "In", "In", "As", "As", "As", "As", "As", "As", "Al", "Al", "Al", "Al", "Al", "Al", "As", "As", "As", "As", "As", "As", "In", "In", "In", "In", "In", "In", "As", "As", "As", "As", "Al", "Al", "Al", "Al", "As", "Ti", "As", "Ti", "Ti", "Al", "As", "Ti", "Ti", "Ti", "Ti", "Ti", "Ti", "Al", "Ti", "As", "Ti", "As", "Ti", "As", "As", "As", "Ti", "Ti", "Ti", "Ti", "Ti", "Ti", "Ti", "Ti", "Ti", "Ti", "Ti", "Ti", "Ti", "Ti", "Ti", "Ti", "Ti", "Ti", "Ti", "Ti", "Ti", "Ti", "Ti", "Ti", "Ti", "Ti", "Ti", "Ti", "Ti", "Ti", "Ti", "Ti", "Ti", "Ti", "Ti", "Ti", "Ti", "Ti", "Ti", "Ti", "Ti", "Ti", "Ti", "Ti", "Ti"], "cartesian_positions_angstrom": [[-11.098, -10.233, -15.436], [-5.673, -10.264, -15.417], [-6.905, -7.934, -15.334], [-9.75, -7.991, -15.415], [-4.446, -2.772, -15.349], [-8.403, -10.27, -15.341], [-7.139, -2.785, -15.011], [-2.96, -0.338, -15.144], [-5.658, -0.306, -15.165], [-1.764, -2.717, -14.735], [-8.475, -0.247, -15.041], [-2.798, -5.424, -15.142], [-5.487, -5.378, -15.067], [-8.288, -5.445, -14.651], [-4.177, -7.976, -14.353], [-3.898, -4.04, -13.217], [-8.399, -11.622, -13.093], [-10.302, -6.84, -13.133], [-6.259, -6.795, -13.055], [-4.211, -10.474, -13.191], [-8.338, -1.993, -12.788], [-6.753, -9.515, -12.898], [-9.966, -9.497, -12.925], [-1.735, -0.028, -12.632], [-6.732, -0.026, -12.617], [-4.19, -1.593, -12.803], [-6.51, -3.989, -12.595], [-1.361, -4.218, -12.461], [-4.106, -6.063, -11.865], [-8.309, -6.503, -11.511], [-8.357, -8.897, -11.055], [-2.148, -1.857, -10.309], [-6.13, -1.828, -10.304], [-6.335, -10.976, -10.196], [-10.342, -10.986, -10.19], [-6.266, -4.908, -9.999], [-2.027, -4.974, -9.902], [-4.172, -6.197, -8.87], [-8.265, -6.218, -8.712], [-8.297, -1.998, -8.676], [-8.332, -10.573, -8.455], [-4.143, -2.058, -8.53], [-4.178, -10.379, -8.702], [-8.305, -8.371, -7.294], [-8.296, -4.08, -7.289], [-4.157, -8.321, -7.355], [-4.151, -4.163, -7.279], [-4.154, -0.091, -7.077], [0.001, 0.044, -7.278], [-10.401, -8.292, -5.955], [-2.067, -4.163, -5.918], [-6.217, -8.295, -5.947], [-6.227, -4.163, -5.911], [-10.434, -12.474, -5.856], [-6.186, -12.473, -5.856], [-10.389, -10.389, -4.298], [-2.078, -6.233, -4.298], [-6.233, -10.389, -4.298], [-6.233, -6.233, -4.298], [-6.233, -2.078, -4.298], [-2.078, -2.078, -4.298], [-8.311, -10.389, -2.695], [-8.311, -6.233, -2.695], [-4.156, -10.389, -2.695], [-4.156, -6.233, -2.695], [-4.156, -2.078, -2.695], [-8.311, -2.078, -2.695], [-8.311, -8.311, -1.348], [-8.311, -4.156, -1.348], [-4.156, -8.311, -1.348], [-4.156, -4.156, -1.348], [-4.156, 0.0, -1.348], [0.0, 0.0, -1.348], [-10.389, -8.311, 0.0], [-2.078, -4.156, 0.0], [-6.233, -8.311, 0.0], [-6.233, -4.156, 0.0], [-10.389, -12.467, 0.0], [-6.233, -12.467, 0.0], [-10.389, -10.389, 1.603], [-2.078, -6.233, 1.603], [-6.233, -10.389, 1.603], [-6.233, -6.233, 1.603], [-6.233, -2.078, 1.603], [-2.078, -2.078, 1.603], [-8.311, -10.389, 3.206], [-8.311, -6.233, 3.206], [-4.156, -10.389, 3.206], [-4.156, -6.233, 3.206], [-4.156, -2.078, 3.206], [-8.311, -2.078, 3.206], [-8.311, -8.311, 4.554], [-8.311, -4.156, 4.554], [-4.156, -8.311, 4.554], [-4.156, -4.156, 4.554], [-4.156, 0.0, 4.554], [0.0, 0.0, 4.554], [-10.368, -8.29, 5.921], [-2.042, -4.167, 5.925], [-6.251, -8.395, 5.892], [-6.295, -4.134, 5.964], [-10.351, -12.421, 5.928], [-6.25, -12.384, 5.836], [-1.695, -1.991, 7.379], [-6.356, -6.323, 7.465], [-9.88, -10.323, 7.579], [-6.71, -1.996, 7.563], [-1.988, -6.222, 7.583], [-6.712, -10.41, 7.624], [-4.126, -10.874, 8.518], [-4.31, -2.741, 8.576], [-4.213, -6.554, 9.018], [-8.284, -6.423, 9.333], [-8.238, -0.884, 9.678], [-2.723, -1.384, 9.957], [-3.892, -8.783, 10.011], [-8.96, -8.802, 9.966], [-1.559, -3.678, 10.106], [-5.84, -11.3, 10.431], [-8.438, -11.929, 10.474], [-10.74, -10.952, 10.484], [-5.649, -1.818, 10.556], [-4.188, -4.377, 10.488], [-6.412, -8.718, 10.959], [-7.59, -4.247, 10.985], [-4.709, -6.803, 11.684], [-8.0, -7.061, 12.212], [-10.547, -8.056, 12.186], [-8.049, -10.148, 12.302], [-1.408, -2.242, 12.218], [-2.055, -5.191, 12.178], [-12.099, -12.434, 12.33], [-7.143, -2.285, 12.671], [-4.754, -9.783, 12.543], [-3.929, -2.559, 12.578], [-5.257, -0.335, 12.802], [-6.145, -12.058, 13.012], [-6.295, -5.366, 12.954], [-10.61, -10.397, 13.052], [-8.355, -4.103, 14.057], [-8.807, -8.744, 14.526], [-4.36, -6.166, 14.543], [-5.51, -3.453, 14.54], [-2.709, -3.692, 14.691], [-9.932, -6.386, 14.544], [-3.258, -8.658, 14.835], [-4.151, -11.252, 14.908], [-3.753, -1.119, 14.861], [-6.872, -1.231, 15.118], [-6.035, -8.562, 14.663], [-1.127, -1.461, 14.847], [-7.063, -10.993, 15.084], [-7.227, -6.294, 15.161], [-9.683, -11.442, 15.188], [-7.221, -9.405, 17.175], [-9.929, -9.734, 17.188], [-8.459, -12.174, 17.426], [-4.546, -9.732, 17.162], [-11.258, -12.152, 17.437], [-5.422, -2.106, 17.195], [-5.64, -12.263, 17.105], [-8.365, -2.224, 17.296], [-6.892, -4.319, 16.965], [-2.76, -2.157, 17.237], [-9.583, -4.732, 16.91], [-8.726, -7.289, 17.116], [-4.273, -4.673, 16.884], [-2.942, -6.982, 17.021], [-5.517, -7.198, 17.034], [-7.122, -11.064, 19.564], [-9.915, -11.127, 19.821], [-4.209, -1.207, 19.829], [-4.292, -11.142, 19.698], [-6.932, -1.142, 19.901], [-5.645, -3.541, 19.69], [-1.45, -1.161, 19.59], [-8.485, -3.714, 19.625], [-7.096, -6.134, 19.074], [-2.788, -3.672, 19.623], [-9.872, -6.014, 19.592], [-8.583, -8.67, 19.592], [-4.412, -6.086, 19.369], [-3.0, -8.633, 19.429], [-5.772, -8.598, 19.525]]}}, {"contact_face": "(10-10)", "contact_strains_percent": [5.5, 0.1], "area_angstrom2": 86.3, "formula": "Al20As46In20Ti64", "electron_barrier_eV": 0.62, "hole_barrier_eV": 0.74, "interface_energy_J_per_m2": null, "rough_electron_barriers_at_the_semiconductors_upper_and_lower_faces_from_the_field_in_its_middle_eV": [0.87, 0.37], "depth_of_the_deepest_atom_whose_bonding_differs_from_the_bulks_angstrom": 4.4, "k_mesh": [6, 2, 1], "largest_force_eV_per_angstrom": 0.095, "relaxation_settled": true, "thickest_mixed_layer_angstrom": 3.8, "contact_atoms": 64, "contact_atoms_over_3.6_angstrom_from_the_semiconductors": 25, "structure_from_the_learned_potential": {"lattice_angstrom": [[4.156, 4.156, 0.0], [-12.467, 8.311, 0.0], [-5.23, 0.282, 37.168]], "species": ["Ti", "Ti", "Ti", "Ti", "Ti", "Ti", "As", "Ti", "Ti", "As", "As", "Ti", "Ti", "Ti", "Ti", "As", "Ti", "Ti", "Ti", "As", "As", "In", "Ti", "In", "In", "In", "In", "As", "As", "As", "As", "As", "Al", "Al", "Al", "Al", "Al", "As", "As", "As", "As", "As", "In", "In", "In", "In", "In", "As", "As", "As", "As", "As", "Al", "Al", "Al", "Al", "Al", "As", "As", "As", "As", "As", "In", "In", "In", "In", "In", "As", "As", "As", "As", "As", "Al", "Al", "Al", "Al", "Al", "As", "As", "As", "As", "As", "In", "In", "In", "In", "In", "As", "As", "Al", "As", "As", "Al", "Al", "As", "Ti", "Ti", "Ti", "Ti", "Ti", "Ti", "Al", "As", "As", "As", "Al", "As", "As", "Ti", "Ti", "Ti", "Ti", "Ti", "Ti", "Ti", "Ti", "Ti", "Ti", "Ti", "Ti", "Ti", "Ti", "Ti", "Ti", "Ti", "Ti", "Ti", "Ti", "Ti", "Ti", "Ti", "Ti", "Ti", "Ti", "Ti", "Ti", "Ti", "Ti", "Ti", "Ti", "Ti", "Ti", "Ti", "Ti", "Ti", "Ti", "Ti", "Ti", "Ti", "Ti"], "cartesian_positions_angstrom": [[-5.375, 7.359, -15.608], [-10.737, 8.822, -15.357], [-7.441, 5.334, -15.511], [0.097, 5.804, -14.838], [-1.763, 3.728, -14.84], [-8.944, 10.887, -14.833], [-8.972, 7.049, -14.229], [-3.744, 5.802, -12.746], [0.74, 2.866, -13.549], [-12.133, 8.615, -13.28], [-3.52, 3.334, -12.929], [-1.927, 1.362, -12.985], [-6.646, 9.708, -13.506], [-5.972, 3.981, -12.73], [-6.645, 6.832, -13.174], [-4.269, 8.156, -13.422], [-1.142, 4.513, -12.187], [-9.534, 8.822, -12.606], [-8.766, 11.16, -11.504], [1.321, 3.936, -11.229], [-7.348, 8.534, -11.354], [-2.144, 6.599, -10.306], [-3.866, 4.156, -10.391], [-1.676, 2.257, -10.236], [-6.36, 5.791, -10.45], [-6.001, 10.778, -10.435], [-10.61, 9.702, -10.015], [0.071, 6.322, -8.716], [-4.243, 6.17, -8.686], [-8.279, 10.537, -8.739], [-8.283, 6.191, -8.662], [0.005, 1.996, -8.315], [-8.27, 8.37, -7.404], [-4.149, 4.148, -7.204], [-4.214, 8.31, -7.286], [-0.012, -0.1, -7.106], [0.038, 4.216, -7.268], [-10.312, 8.303, -5.923], [-6.268, 4.144, -5.941], [-6.263, 8.305, -5.936], [2.045, 4.161, -5.858], [-2.049, 4.179, -5.921], [-6.233, 10.389, -4.298], [-2.078, 6.233, -4.298], [-6.233, 6.233, -4.298], [-10.389, 10.389, -4.298], [-2.078, 2.078, -4.298], [-8.311, 6.233, -2.695], [0.0, 6.233, -2.695], [-4.156, 6.233, -2.695], [-8.311, 10.389, -2.695], [0.0, 2.078, -2.695], [-8.311, 8.311, -1.348], [-4.156, 4.156, -1.348], [-4.156, 8.311, -1.348], [0.0, 0.0, -1.348], [0.0, 4.156, -1.348], [-10.389, 8.311, 0.0], [-6.233, 4.156, 0.0], [-6.233, 8.311, 0.0], [2.078, 4.156, 0.0], [-2.078, 4.156, 0.0], [-6.233, 10.389, 1.603], [-2.078, 6.233, 1.603], [-6.233, 6.233, 1.603], [-10.389, 10.389, 1.603], [-2.078, 2.078, 1.603], [-8.311, 6.233, 3.206], [0.0, 6.233, 3.206], [-4.156, 6.233, 3.206], [-8.311, 10.389, 3.206], [0.0, 2.078, 3.206], [-8.311, 8.311, 4.554], [-4.156, 4.156, 4.554], [-4.156, 8.311, 4.554], [0.0, 0.0, 4.554], [0.0, 4.156, 4.554], [-10.371, 8.362, 5.913], [-6.278, 4.261, 5.9], [-6.244, 8.269, 5.935], [2.098, 4.13, 5.99], [-2.063, 4.155, 5.83], [-2.401, 6.28, 7.359], [-5.881, 10.397, 7.47], [-2.11, 2.127, 7.51], [-6.058, 6.263, 7.687], [2.15, 2.114, 7.711], [-0.06, 6.883, 9.044], [-0.178, 2.867, 9.194], [-4.103, 5.267, 9.343], [-7.835, 11.396, 9.402], [-7.895, 7.433, 10.104], [-10.028, 8.81, 9.903], [-1.367, 4.954, 9.837], [-4.37, 7.995, 10.234], [-5.843, 10.0, 10.294], [-3.385, 3.377, 11.525], [-3.413, 6.362, 11.754], [-0.195, 2.883, 11.692], [-8.122, 11.935, 11.831], [-6.045, 7.368, 12.232], [-8.865, 7.56, 12.429], [2.22, 5.232, 12.09], [-5.41, 4.811, 12.288], [-10.529, 9.785, 12.181], [-3.759, 9.024, 12.562], [-1.349, 5.037, 12.393], [-6.756, 9.868, 12.694], [-1.522, 7.021, 13.977], [1.982, 3.41, 13.92], [-0.08, 1.28, 14.015], [-3.495, 4.768, 14.052], [-4.989, 10.232, 14.75], [-7.132, 8.198, 14.713], [1.207, 6.13, 14.371], [-4.228, 7.464, 14.785], [-9.851, 8.948, 14.576], [-6.324, 5.485, 14.812], [-7.836, 11.081, 14.651], [-0.715, 3.917, 14.589], [-2.164, 5.582, 16.437], [-5.582, 8.808, 17.09], [3.297, 4.187, 16.454], [-4.322, 3.481, 16.411], [-7.664, 6.758, 17.116], [1.328, 2.11, 16.403], [0.52, 4.844, 16.94], [-2.859, 8.187, 17.217], [-10.441, 7.515, 16.926], [-1.588, 2.798, 16.92], [-4.917, 6.126, 17.244], [-8.353, 9.575, 16.96], [-1.401, 6.806, 18.96], [-5.055, 10.341, 19.483], [-0.061, 1.426, 18.67], [-3.48, 4.781, 18.923], [-7.117, 8.291, 19.53], [1.957, 3.524, 18.812], [1.446, 6.166, 19.487], [-6.372, 5.425, 19.742], [-9.893, 9.002, 19.238], [-0.792, 4.043, 19.556], [-4.239, 7.442, 19.826], [-7.868, 11.111, 19.256], [-4.3, 3.588, 21.152], [-7.83, 6.912, 21.959], [1.126, 2.326, 20.95], [-2.168, 5.606, 21.553], [-5.707, 8.967, 21.996], [3.446, 4.576, 21.252]]}, "structure_relaxed_in_r2scan": {"lattice_angstrom": [[4.156, 4.156, 0.0], [-12.467, 8.311, 0.0], [-5.292, 0.295, 37.161]], "species": ["Ti", "Ti", "Ti", "Ti", "Ti", "Ti", "As", "Ti", "Ti", "As", "As", "Ti", "Ti", "Ti", "Ti", "As", "Ti", "Ti", "Ti", "As", "As", "In", "Ti", "In", "In", "In", "In", "As", "As", "As", "As", "As", "Al", "Al", "Al", "Al", "Al", "As", "As", "As", "As", "As", "In", "In", "In", "In", "In", "As", "As", "As", "As", "As", "Al", "Al", "Al", "Al", "Al", "As", "As", "As", "As", "As", "In", "In", "In", "In", "In", "As", "As", "As", "As", "As", "Al", "Al", "Al", "Al", "Al", "As", "As", "As", "As", "As", "In", "In", "In", "In", "In", "As", "As", "Al", "As", "As", "Al", "Al", "As", "Ti", "Ti", "Ti", "Ti", "Ti", "Ti", "Al", "As", "As", "As", "Al", "As", "As", "Ti", "Ti", "Ti", "Ti", "Ti", "Ti", "Ti", "Ti", "Ti", "Ti", "Ti", "Ti", "Ti", "Ti", "Ti", "Ti", "Ti", "Ti", "Ti", "Ti", "Ti", "Ti", "Ti", "Ti", "Ti", "Ti", "Ti", "Ti", "Ti", "Ti", "Ti", "Ti", "Ti", "Ti", "Ti", "Ti", "Ti", "Ti", "Ti", "Ti", "Ti", "Ti"], "cartesian_positions_angstrom": [[-5.392, 7.33, -15.567], [-10.761, 8.842, -15.395], [-7.46, 5.31, -15.485], [0.13, 5.821, -14.894], [-1.732, 3.758, -14.87], [-8.939, 10.874, -14.885], [-8.949, 7.084, -14.197], [-3.836, 5.83, -12.75], [0.712, 2.837, -13.539], [-12.162, 8.588, -13.319], [-3.528, 3.353, -12.973], [-1.962, 1.386, -12.972], [-6.637, 9.725, -13.51], [-5.968, 3.957, -12.69], [-6.655, 6.886, -13.139], [-4.311, 8.221, -13.333], [-1.185, 4.494, -12.203], [-9.558, 8.847, -12.609], [-8.798, 11.178, -11.518], [1.298, 3.987, -11.215], [-7.39, 8.574, -11.334], [-2.11, 6.496, -10.32], [-3.872, 4.087, -10.437], [-1.624, 2.343, -10.248], [-6.334, 5.76, -10.442], [-6.042, 10.826, -10.413], [-10.621, 9.738, -10.022], [0.099, 6.333, -8.669], [-4.219, 6.142, -8.686], [-8.286, 10.501, -8.706], [-8.279, 6.174, -8.678], [0.017, 2.007, -8.305], [-8.266, 8.334, -7.386], [-4.146, 4.155, -7.19], [-4.214, 8.286, -7.303], [-0.019, -0.099, -7.118], [0.042, 4.23, -7.264], [-10.322, 8.3, -5.918], [-6.278, 4.145, -5.932], [-6.255, 8.301, -5.929], [2.049, 4.16, -5.852], [-2.043, 4.178, -5.907], [-6.233, 10.389, -4.298], [-2.078, 6.233, -4.298], [-6.233, 6.233, -4.298], [-10.389, 10.389, -4.298], [-2.078, 2.078, -4.298], [-8.311, 6.233, -2.695], [0.0, 6.233, -2.695], [-4.156, 6.233, -2.695], [-8.311, 10.389, -2.695], [0.0, 2.078, -2.695], [-8.311, 8.311, -1.348], [-4.156, 4.156, -1.348], [-4.156, 8.311, -1.348], [0.0, 0.0, -1.348], [0.0, 4.156, -1.348], [-10.389, 8.311, 0.0], [-6.233, 4.156, 0.0], [-6.233, 8.311, 0.0], [2.078, 4.156, 0.0], [-2.078, 4.156, 0.0], [-6.233, 10.389, 1.603], [-2.078, 6.233, 1.603], [-6.233, 6.233, 1.603], [-10.389, 10.389, 1.603], [-2.078, 2.078, 1.603], [-8.311, 6.233, 3.206], [0.0, 6.233, 3.206], [-4.156, 6.233, 3.206], [-8.311, 10.389, 3.206], [0.0, 2.078, 3.206], [-8.311, 8.311, 4.554], [-4.156, 4.156, 4.554], [-4.156, 8.311, 4.554], [0.0, 0.0, 4.554], [0.0, 4.156, 4.554], [-10.37, 8.375, 5.896], [-6.28, 4.241, 5.908], [-6.251, 8.27, 5.924], [2.098, 4.149, 5.984], [-2.063, 4.143, 5.825], [-2.357, 6.256, 7.386], [-5.91, 10.411, 7.469], [-2.104, 2.131, 7.537], [-6.078, 6.272, 7.689], [2.177, 2.125, 7.704], [-0.072, 6.895, 9.049], [-0.154, 2.884, 9.185], [-4.12, 5.255, 9.313], [-7.82, 11.388, 9.394], [-7.856, 7.463, 10.092], [-10.0, 8.84, 9.876], [-1.393, 4.922, 9.847], [-4.346, 7.998, 10.243], [-5.775, 10.016, 10.278], [-3.302, 3.304, 11.523], [-3.285, 6.36, 11.689], [-0.19, 2.866, 11.691], [-8.172, 11.935, 11.814], [-5.923, 7.393, 12.27], [-8.787, 7.578, 12.414], [2.21, 5.192, 12.068], [-5.336, 4.813, 12.18], [-10.494, 9.759, 12.165], [-3.649, 9.018, 12.582], [-1.182, 5.072, 12.394], [-6.727, 9.911, 12.674], [-1.488, 7.06, 13.942], [1.96, 3.388, 13.937], [-0.072, 1.239, 14.019], [-3.462, 4.826, 14.008], [-4.943, 10.238, 14.733], [-7.082, 8.199, 14.715], [1.215, 6.083, 14.369], [-4.173, 7.49, 14.806], [-9.862, 8.849, 14.581], [-6.247, 5.513, 14.804], [-7.825, 11.015, 14.685], [-0.742, 3.877, 14.603], [-2.164, 5.639, 16.377], [-5.64, 8.852, 17.109], [3.277, 4.261, 16.428], [-4.275, 3.538, 16.365], [-7.711, 6.777, 17.111], [1.281, 2.144, 16.358], [0.53, 4.894, 16.943], [-2.837, 8.241, 17.194], [-10.499, 7.5, 16.936], [-1.558, 2.883, 16.988], [-4.92, 6.178, 17.223], [-8.446, 9.531, 16.941], [-1.408, 6.818, 18.936], [-5.056, 10.348, 19.513], [-0.056, 1.388, 18.697], [-3.499, 4.775, 18.912], [-7.131, 8.28, 19.558], [1.937, 3.549, 18.818], [1.436, 6.176, 19.466], [-6.38, 5.471, 19.746], [-9.916, 8.96, 19.32], [-0.81, 4.055, 19.556], [-4.243, 7.51, 19.797], [-7.911, 11.035, 19.307], [-4.352, 3.578, 21.139], [-7.914, 6.927, 21.963], [1.09, 2.354, 20.982], [-2.246, 5.638, 21.509], [-5.801, 8.987, 21.986], [3.412, 4.601, 21.232]]}}], "notes_on_the_results": {"why_null": "Values of interface_energy_J_per_m2 and interface_energy_with_no_reservoir_J_per_m2 that aren't known to be sound are left out.", "notes": ["in cells 1, 2, 3 and 4 the two interfaces together are rich in the semiconductor's anions, as the search could choose among a face's endings and add atoms; a real contact with fewer to draw on could have another barrier", "in all of its cells the two crystals have mixed, so the interface isn't abrupt: the barrier there is that of the mixed layer found, and not of the contact's own crystal and face, and the interface energy includes the heat of that reaction, as far as this thin cell and short search let it go", "the search could add or remove atoms at the chemical potentials given, as if from a reservoir", "along (001) this ordered alloy is a stack of pure planes, and the search tried only three of each face's four endings, so which parent compound's layer meets the contact, and a surplus of up to a plane, may come from that limit or from only a slight preference"]}, "run_times": ["structure search with the learned potential PET-MAD, 6 runs (96 to 184 atoms): 474 to 1,125 s each on 16 vCPUs (AMD EPYC, Intel Xeon).", "r²SCAN relaxation in our DFT code, 3 runs (96 to 184 atoms): 141 to 647 s each on 16 vCPUs (AMD EPYC).", "r²SCAN single point in our DFT code (96 atoms): 762 s on 16 vCPUs (Intel Xeon).", "r²SCAN relaxation in our DFT code (183 atoms): 1,102 s on 60 vCPUs (AMD EPYC).", "r²SCAN single point in our DFT code, 3 runs (150 to 184 atoms): 155 to 193 s each on 60 vCPUs (AMD EPYC)."]}